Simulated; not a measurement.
{"formula": "TiGe", "space_group": "Cmcm", "property": "relaxed structure and formation energy", "method": {"name": "r²SCAN", "program": "dft", "known_error": "On alloys and other crystals with few anions or none in our tests, it missed measured formation enthalpies by 0.05 eV per atom and volumes by 1.5% on average. Its competing phases and elements may have used one too. Put on one zero, their energies agreed within 0.13 meV per atom in nine of ten, but about one magnetic run in fifty ended in another state."}, "notes": ["A learned potential took the relaxation's first steps, and DFT finished it. No distortion of lower symmetry was looked for, except any that an order of spins or orbitals brings, so the crystal may be unstable against one.", "The hull is built from a list of measured and predicted phases of these elements, in the same method. Most of those were relaxed by a learned potential and then loosely by DFT, which in a few left the potential's cell as it was.", "In our tests the cohesive energies of 22 transition metals missed by 0.4 eV per atom on average, and a compound carries its elements' errors in proportion.", "The states at the Fermi level are averaged over about 0.1 eV.", "The formation energy is relative to ω-Ti (lower in r²SCAN than its usual form) and diamond Ge."], "structure": {"cell": {"a": 3.62, "b": 9.571, "c": 3.688}, "sites": [["Ti", "4c", 0, 0.1385, 0.25], ["Ge", "4c", 0, 0.406, 0.25]], "relaxed_in": "r²SCAN", "before_relaxation": {"source": "a calculated one from the Open Quantum Materials Database", "space_group": "Cmcm", "cell": {"a": 3.621, "b": 9.61, "c": 3.709}, "sites": [["Ti", "4c", 0, 0.1385, 0.25], ["Ge", "4c", 0, 0.4057, 0.25]]}}, "values": {"formation_energy_eV_per_atom": -0.624, "energy_above_hull_meV_per_atom": 39, "cohesive_energy_eV_per_atom": 4.91, "band_gap_eV": 0.0, "states_at_fermi_level_per_eV_per_atom": 0.45, "unenhanced_sommerfeld_coefficient_mJ_per_K2_per_mol_of_atoms": 1.07, "density_g_per_cm3": 6.26, "volume_Å3_per_atom": 15.97, "magnetic_order": "none", "dimensions_of_bonding": 3, "is_polar": false, "nearest_neighbours_Å": {"Ti–Ge": 2.56}, "neighbours": {"Ti": "7 Ge (1 at 2.56, 4 at 2.62 and 2 at 2.87 Å) and 6 Ti (2 at 3.23 and 4 at 3.35 Å)", "Ge": "7 Ti (1 at 2.56, 4 at 2.62 and 2 at 2.87 Å) and 2 Ge at 2.58 Å"}, "lowest_mixture_of_other_formulas": [{"formula": "Ti5Ge4", "space_group": "Pnma", "share_of_atoms": 0.9, "formation_energy_eV_per_atom": -0.737, "structure_is_from": "the Materials Project"}, {"formula": "Ge", "share_of_atoms": 0.1}], "energy_above_that_mixture_meV_per_atom": 39}, "measured": ["Measured on TiGe (orthorhombic, Pmm2): density 5.86 g/cm³."], "notes_on_the_results": {"notes": ["Another structure of this formula, one built by analogy with a form of TiSi, in space group Pnma, lies 3 meV per atom below the crystal, which counts as a tie, and has nearly the same volume.", "No lower state came from starting with parallel or opposed spins."]}, "run_times": {"relaxation_and_ground_state": ["The learned potential PET-MAD, first guess at the structure, which DFT may not use (4 atoms): 14 s on 4 vCPUs (Intel Xeon).", "r²SCAN single point, 11 runs: from 5 s (4 atoms, 480 k-points, light settings) to 13 s (8 atoms, 240 k-points, spin-polarised, light settings) on 4 vCPUs (AMD EPYC), summing to 1.7 min.", "r²SCAN relaxation (4 atoms, 560 k-points, 7 steps): 13 s on 4 vCPUs (AMD EPYC).", "r²SCAN relaxation (4 atoms, 3,234 k-points, 5 steps): 14 s on 16 vCPUs (AMD EPYC).", "r²SCAN single point with band energies (4 atoms, 672 k-points, bands at 518 k-points): 12 s on 4 vCPUs (AMD EPYC).", "Together these used 13 vCPU-minutes."]}}